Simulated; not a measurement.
{"formula": "CuNbO3", "space_group": "R-3c", "property": "orbital make-up of the electronic states", "method": {"name": "r²SCAN, with Löwdin's projections of the states", "program": "our DFT code", "known_error": "In our tests on 61 crystals, our DFT code and VASP agreed within 0.05 eV on a centre and 1 point on a share nine times in ten, but another choice of orbitals often changes a share by 10 to 60% of itself, and typically moves a centre by 0.1 eV, or by 0.3 for an early metal's d and 0.7 for a metal's p."}, "notes": ["Our DFT code projects the states on free atoms' orbitals, made orthogonal by Löwdin's method, and our own script averages over energy, so counts and shares are approximate.", "A shell's centre is the mean energy of the middle 80% of its filled states, over all its element's atoms, and its marks are the means around their 10% and 90% points. Its count includes its share of the bonds, so a formally empty shell has one too.", "What a shell has below the lowest energy that is counted, as in the 2s bands of N, O and F, is left out, so its count can be short.", "Energies are from the valence-band top, and states are counted down to −12 eV. A shell may have gaps between its marks, so its centre is a mean and needn't be a level. Weight in a distant band can pull a mark far out, and the centre too.", "The shares of the highest filled and the lowest empty state are means over any states that are degenerate with them. Those within 0.3 eV can differ, since a flatter band nearby can outweigh that state.", "The rest of the states lies in shells that aren't named, such as most elements' outer s, or in no orbital, as between the atoms. Most metals' empty p shells aren't projected on, so their neighbours' counts and shares take in part of that weight.", "The remaining notes are on the crystal's structure and ground state.", "r²SCAN binds monovalent Cu in oxides too weakly against divalent Cu and the metal, by about 0.1 eV for each Cu atom in our test against measurement. So it makes Cu₂O unstable against CuO and Cu, though the real one is stable.", "r²SCAN puts Cu's and Ag's filled d levels too high, so such a compound's gap is typically 0.8 to 1.5 eV too narrow, and can close."], "caution": "The crystal's structure or ground state is in some doubt; see the notes after the results.", "structure": {"cell": {"a": 5.179, "c": 14.231}, "sites": [["Cu", "6a", 0, 0, 0.25], ["Nb", "6b", 0, 0, 0], ["O", "18e", 0.3809, 0, 0.25]], "relaxed_in": "r²SCAN", "starting_structure": "a calculated one from the Open Quantum Materials Database"}, "values": {"filled_shells": {"Cu 3d": {"electrons_per_atom": 9.7, "centre_eV": -0.78, "lower_mark_eV": -3.0, "upper_mark_eV": -0.2}, "Nb 4d": {"electrons_per_atom": 2.6, "centre_eV": -5.71, "lower_mark_eV": -7.4, "upper_mark_eV": -1.3}, "O 2p": {"electrons_per_atom": 4.9, "centre_eV": -4.86, "lower_mark_eV": -7.0, "upper_mark_eV": -2.6}}, "shares_within_0.3_eV_of_the_valence_band_top_percent": {"Cu 3d": 76, "O 2p": 19, "Nb 4d": 3, "the rest": 2}, "shares_within_0.3_eV_of_the_conduction_band_bottom_percent": {"Nb 4d": 91, "O 2p": 4, "Cu 3d": 3, "the rest": 1}, "shares_of_the_highest_filled_state_percent": {"Cu 3d": 78, "O 2p": 21, "the rest": 2}, "shares_of_the_lowest_empty_state_percent": {"Nb 4d": 98, "Cu 3d": 1}}, "ground_state": {"method": "r²SCAN", "program": "our DFT code", "energy_above_hull_meV_per_atom": 81, "magnetic_order": "none"}, "notes_on_the_results": {"notes": ["The remaining notes are on the crystal's structure and ground state.", "Another structure of this formula, a measured one (COD 1530352) in space group C2/m, lies 48 meV per atom below the crystal."]}, "run_times": {"this_property": ["Our DFT code, r²SCAN single point with density of states (10 atoms, 7×7×7 k-mesh, 13×13×13 k-mesh for the density of states): 11 s on 16 vCPUs (AMD EPYC)."]}}